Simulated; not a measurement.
{"series": "Responses to fields and strains: AlN with n La on cation sites, in a cell of 48 formula units, as a film at -3% strain", "what_changes": "the number n", "about": "These values are gathered from the members' own records, and the series may have further members that aren't given here. A pair of members is compared in the methods that have both. The methods disagree on it if two put it in opposite orders, each by more than any stated margin, and it's otherwise too close to tell if one is within that margin. Signs are counted likewise. A percentage is null where the mean size is within the margin. Agreement between methods doesn't show that they're right.", "quantities": [{"quantity": "the wurtzite phase's static permittivity along c", "methods_and_checks": ["DFT, for one domain at 0 K, from structures that the learned potential PET-MAD proposed. Each functional has its own relaxations. Against measurements, the static permittivity of stress-free cells in r²SCAN+rVV10 had errors of −35 to +15% (9 values) in AlN and its alloys."], "members": [{"member": "n = 0 (Al48N48)", "r²SCAN+rVV10": 8.66, "r²SCAN": 8.69, "PBEsol": 9.24, "LDA": 9.0}, {"member": "n = 4 (Al44La4N48)", "r²SCAN+rVV10": 10.95, "r²SCAN": 10.97, "PBEsol": 11.71, "LDA": 11.49}, {"member": "n = 8 (Al40La8N48)", "r²SCAN+rVV10": 13.02, "r²SCAN": 13.09, "PBEsol": 13.91, "LDA": 13.67}, {"member": "n = 16 (Al32La16N48)", "r²SCAN+rVV10": 18.21, "r²SCAN": 18.59, "PBEsol": 18.83, "LDA": 18.63}], "agreement": {"margin": 0.05, "all methods": {"on_each_member's_sign": {"agree": 4, "disagree": 0}, "on_each_pair's_order": {"agree": 6, "disagree": 0}}, "r²SCAN against r²SCAN+rVV10": {"on_each_member's_sign": {"agree": 4, "disagree": 0}, "on_each_pair's_order": {"agree": 6, "disagree": 0}, "mean_difference": 0.125, "mean_absolute_difference_as_percent_of_the_mean_size": 1.0, "mean_absolute_difference_in_changes_between_members_as_percent_of_their_mean_size": 3.6}, "PBEsol against r²SCAN+rVV10": {"on_each_member's_sign": {"agree": 4, "disagree": 0}, "on_each_pair's_order": {"agree": 6, "disagree": 0}, "mean_difference": 0.712, "mean_absolute_difference_as_percent_of_the_mean_size": 5.6, "mean_absolute_difference_in_changes_between_members_as_percent_of_their_mean_size": 3.5}, "LDA against r²SCAN+rVV10": {"on_each_member's_sign": {"agree": 4, "disagree": 0}, "on_each_pair's_order": {"agree": 6, "disagree": 0}, "mean_difference": 0.487, "mean_absolute_difference_as_percent_of_the_mean_size": 3.8, "mean_absolute_difference_in_changes_between_members_as_percent_of_their_mean_size": 3.4}}}, {"quantity": "the wurtzite phase's e33, in C/m²", "methods_and_checks": ["DFT, for one domain at 0 K, from structures that the learned potential PET-MAD proposed. Each functional has its own relaxations. Against measurements, the constants e of stress-free cells in r²SCAN+rVV10 had errors of −13 to +24% (14 values) in AlN and its alloys."], "members": [{"member": "n = 0 (Al48N48)", "r²SCAN+rVV10": 1.03, "r²SCAN": 0.98, "PBEsol": 1.08, "LDA": 1.14}, {"member": "n = 4 (Al44La4N48)", "r²SCAN+rVV10": 1.02, "r²SCAN": 0.97, "PBEsol": 1.1, "LDA": 1.17}, {"member": "n = 8 (Al40La8N48)", "r²SCAN+rVV10": 0.76, "r²SCAN": 0.69, "PBEsol": 0.9, "LDA": 0.97}, {"member": "n = 16 (Al32La16N48)", "r²SCAN+rVV10": 0.32, "r²SCAN": 0.05, "PBEsol": 0.58, "LDA": 0.68}], "agreement": {"margin": 0.015, "all methods": {"on_each_member's_sign": {"agree": 4, "disagree": 0}, "on_each_pair's_order": {"agree": 5, "disagree": 0, "too_close_to_tell": 1}}, "r²SCAN against r²SCAN+rVV10": {"on_each_member's_sign": {"agree": 4, "disagree": 0}, "on_each_pair's_order": {"agree": 5, "disagree": 0, "too_close_to_tell": 1}, "mean_difference": -0.11, "mean_absolute_difference_as_percent_of_the_mean_size": 14.1, "mean_absolute_difference_in_changes_between_members_as_percent_of_their_mean_size": 28.5}, "PBEsol against r²SCAN+rVV10": {"on_each_member's_sign": {"agree": 4, "disagree": 0}, "on_each_pair's_order": {"agree": 5, "disagree": 0, "too_close_to_tell": 1}, "mean_difference": 0.133, "mean_absolute_difference_as_percent_of_the_mean_size": 16.9, "mean_absolute_difference_in_changes_between_members_as_percent_of_their_mean_size": 28.9}, "LDA against r²SCAN+rVV10": {"on_each_member's_sign": {"agree": 4, "disagree": 0}, "on_each_pair's_order": {"agree": 5, "disagree": 0, "too_close_to_tell": 1}, "mean_difference": 0.207, "mean_absolute_difference_as_percent_of_the_mean_size": 26.5, "mean_absolute_difference_in_changes_between_members_as_percent_of_their_mean_size": 33.9}}}, {"quantity": "the wurtzite phase's d33 with its plane clamped, in pm/V", "methods_and_checks": ["DFT, for one domain at 0 K, from structures that the learned potential PET-MAD proposed. Each functional has its own relaxations. Against measurements, the constants d of stress-free cells in r²SCAN+rVV10 had errors of −22 to +28% (9 values) in AlN and its alloys."], "members": [{"member": "n = 0 (Al48N48)", "r²SCAN+rVV10": 2.17, "r²SCAN": 2.08, "PBEsol": 2.45, "LDA": 2.47}, {"member": "n = 4 (Al44La4N48)", "r²SCAN+rVV10": 2.55, "r²SCAN": 2.44, "PBEsol": 2.96, "LDA": 3.0}, {"member": "n = 8 (Al40La8N48)", "r²SCAN+rVV10": 2.15, "r²SCAN": 1.98, "PBEsol": 2.74, "LDA": 2.8}, {"member": "n = 16 (Al32La16N48)", "r²SCAN+rVV10": 1.41, "r²SCAN": 0.27, "PBEsol": 2.43, "LDA": 2.65}], "agreement": {"margin": 0.05, "all methods": {"on_each_member's_sign": {"agree": 4, "disagree": 0}, "on_each_pair's_order": {"agree": 4, "disagree": 2}}, "r²SCAN against r²SCAN+rVV10": {"on_each_member's_sign": {"agree": 4, "disagree": 0}, "on_each_pair's_order": {"agree": 5, "disagree": 0, "too_close_to_tell": 1}, "mean_difference": -0.377, "mean_absolute_difference_as_percent_of_the_mean_size": 18.2, "mean_absolute_difference_in_changes_between_members_as_percent_of_their_mean_size": 93.3}, "PBEsol against r²SCAN+rVV10": {"on_each_member's_sign": {"agree": 4, "disagree": 0}, "on_each_pair's_order": {"agree": 4, "disagree": 0, "too_close_to_tell": 2}, "mean_difference": 0.575, "mean_absolute_difference_as_percent_of_the_mean_size": 27.8, "mean_absolute_difference_in_changes_between_members_as_percent_of_their_mean_size": 69.8}, "LDA against r²SCAN+rVV10": {"on_each_member's_sign": {"agree": 4, "disagree": 0}, "on_each_pair's_order": {"agree": 4, "disagree": 1, "too_close_to_tell": 1}, "mean_difference": 0.66, "mean_absolute_difference_as_percent_of_the_mean_size": 31.9, "mean_absolute_difference_in_changes_between_members_as_percent_of_their_mean_size": 87.8}}}, {"quantity": "the wurtzite phase's thickness coupling kt², in %", "methods_and_checks": ["DFT, for one domain at 0 K, from structures that the learned potential PET-MAD proposed. Each functional has its own relaxations. Against measurements, the coupling of stress-free cells in r²SCAN+rVV10 had errors of −4 to +94% (7 values) in AlN and its alloys."], "members": [{"member": "n = 0 (Al48N48)", "r²SCAN+rVV10": 2.8, "r²SCAN": 2.6, "PBEsol": 3.1, "LDA": 3.4}, {"member": "n = 4 (Al44La4N48)", "r²SCAN+rVV10": 2.6, "r²SCAN": 2.4, "PBEsol": 3.0, "LDA": 3.3}, {"member": "n = 8 (Al40La8N48)", "r²SCAN+rVV10": 1.4, "r²SCAN": 1.2, "PBEsol": 2.0, "LDA": 2.2}, {"member": "n = 16 (Al32La16N48)", "r²SCAN+rVV10": 0.3, "r²SCAN": 0.0, "PBEsol": 0.8, "LDA": 1.1}], "agreement": {"margin": 0.15, "all methods": {"on_each_member's_sign": {"agree": 3, "disagree": 0, "too_close_to_tell": 1}, "on_each_pair's_order": {"agree": 5, "disagree": 0, "too_close_to_tell": 1}}, "r²SCAN against r²SCAN+rVV10": {"on_each_member's_sign": {"agree": 3, "disagree": 0, "too_close_to_tell": 1}, "on_each_pair's_order": {"agree": 6, "disagree": 0}, "mean_difference": -0.225, "mean_absolute_difference_as_percent_of_the_mean_size": 12.7, "mean_absolute_difference_in_changes_between_members_as_percent_of_their_mean_size": 3.4}, "PBEsol against r²SCAN+rVV10": {"on_each_member's_sign": {"agree": 4, "disagree": 0}, "on_each_pair's_order": {"agree": 5, "disagree": 0, "too_close_to_tell": 1}, "mean_difference": 0.45, "mean_absolute_difference_as_percent_of_the_mean_size": 25.4, "mean_absolute_difference_in_changes_between_members_as_percent_of_their_mean_size": 11.5}, "LDA against r²SCAN+rVV10": {"on_each_member's_sign": {"agree": 4, "disagree": 0}, "on_each_pair's_order": {"agree": 5, "disagree": 0, "too_close_to_tell": 1}, "mean_difference": 0.725, "mean_absolute_difference_as_percent_of_the_mean_size": 40.8, "mean_absolute_difference_in_changes_between_members_as_percent_of_their_mean_size": 8.0}}}, {"quantity": "the wurtzite phase's C33, in GPa", "methods_and_checks": ["DFT, for one domain at 0 K, from structures that the learned potential PET-MAD proposed. Each functional has its own relaxations. Against measurements, the stiffness of stress-free cells in r²SCAN+rVV10 had errors of −16 to +14% (19 values) in AlN and its alloys."], "members": [{"member": "n = 0 (Al48N48)", "r²SCAN+rVV10": 475.0, "r²SCAN": 473.0, "PBEsol": 441.0, "LDA": 463.0}, {"member": "n = 4 (Al44La4N48)", "r²SCAN+rVV10": 399.0, "r²SCAN": 396.0, "PBEsol": 371.0, "LDA": 389.0}, {"member": "n = 8 (Al40La8N48)", "r²SCAN+rVV10": 354.0, "r²SCAN": 350.0, "PBEsol": 330.0, "LDA": 347.0}, {"member": "n = 16 (Al32La16N48)", "r²SCAN+rVV10": 226.0, "r²SCAN": 200.0, "PBEsol": 239.0, "LDA": 255.0}], "agreement": {"margin": 1.5, "all methods": {"on_each_member's_sign": {"agree": 4, "disagree": 0}, "on_each_pair's_order": {"agree": 6, "disagree": 0}}, "r²SCAN against r²SCAN+rVV10": {"on_each_member's_sign": {"agree": 4, "disagree": 0}, "on_each_pair's_order": {"agree": 6, "disagree": 0}, "mean_difference": -8.75, "mean_absolute_difference_as_percent_of_the_mean_size": 2.4, "mean_absolute_difference_in_changes_between_members_as_percent_of_their_mean_size": 9.2}, "PBEsol against r²SCAN+rVV10": {"on_each_member's_sign": {"agree": 4, "disagree": 0}, "on_each_pair's_order": {"agree": 6, "disagree": 0}, "mean_difference": -18.2, "mean_absolute_difference_as_percent_of_the_mean_size": 6.8, "mean_absolute_difference_in_changes_between_members_as_percent_of_their_mean_size": 18.3}, "LDA against r²SCAN+rVV10": {"on_each_member's_sign": {"agree": 4, "disagree": 0}, "on_each_pair's_order": {"agree": 6, "disagree": 0}, "mean_difference": 0.0, "mean_absolute_difference_as_percent_of_the_mean_size": 4.0, "mean_absolute_difference_in_changes_between_members_as_percent_of_their_mean_size": 15.9}}}]}